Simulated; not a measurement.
{"formula": "SrCaCdF6", "space_group": "P-31c", "property": "effective masses", "method": {"name": "r²SCAN without spin–orbit coupling or phonons, as the bare bands' conductivity masses, averaged over each edge's carriers at 300 K", "program": "The DFT code and BoltzTraP2 26.3.1", "known_error": "We have no test on bands as narrow as its holes', whose masses depend strongly on the functional, and whose real carriers often hop as small polarons, while in our tests the electrons' masses of 12 semiconductors were 8% off HSE06's."}, "notes": ["A carrier's mass is the harmonic mean over directions.", "The distance to the next band is the least at one k-point, among the states within 0.1 eV of the edge.", "The remaining notes are on the crystal's structure and ground state.", "The gap of a halide in r²SCAN is typically 25 to 35% too narrow, by our tests."], "values": {"electron_mass_mₑ": 0.61, "electron_masses_by_direction_mₑ": {"in the ab plane": 0.61, "along c": 0.64}, "electron_density_of_states_mass_mₑ": 0.61, "effective_density_of_conduction_states_at_300_K_per_cm3": 1.2e+19, "conduction_bottom_at": "Γ", "distance_to_the_next_conduction_band_eV": 1.09, "hole_mass_mₑ": 18, "hole_masses_by_direction_mₑ": {"in the ab plane": 20, "along c": 14}, "hole_density_of_states_mass_mₑ": 26, "effective_density_of_valence_states_at_300_K_per_cm3": 3.3e+21, "valence_top_at": "Γ", "distance_to_the_next_valence_band_eV": 0.0}, "structure": {"cell": {"a": 5.878, "c": 10.068}, "sites": [["Sr", "2b", 0, 0, 0], ["Ca", "2c", "1/3", "2/3", 0.25], ["Cd", "2d", "2/3", "1/3", 0.25], ["F", "12i", 0.0023, 0.3451, 0.6359]], "relaxed_in": "r²SCAN", "starting_structure": "a calculated one from the Alexandria database"}, "ground_state": {"method": "r²SCAN", "program": "dft", "energy_above_hull_meV_per_atom": 99, "magnetic_order": "none"}, "notes_on_the_results": {"notes": ["Two bands meet at the valence top, to within 5 meV."]}, "run_times": {"this_property": ["r²SCAN single point with band energies (18 atoms, 48 k-points, bands at 28 k-points): 20 s on 4 vCPUs (Intel Xeon).", "r²SCAN single point with band energies, 4 runs (18 atoms, 48 k-points): from 13 s (bands at 49 k-points) to 36 s (bands at 320 k-points) on 16 vCPUs (Intel Xeon), summing to 95 s.", "BoltzTraP2, band interpolation and Boltzmann transport (18 atoms, 7 bands, 195 irreducible k-points): 5 s on 4 vCPUs (Intel Xeon).", "Together these used 27 vCPU-minutes."]}}